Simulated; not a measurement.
{"formula": "BaEuI4", "space_group": "C2/c", "property": "effective masses", "method": {"name": "r²SCAN+rVV10 without spin–orbit coupling or phonons, as the bare bands' conductivity masses, averaged over each edge's carriers at 300 K", "program": "The DFT code and BoltzTraP2 26.3.1", "known_error": "We have no test on magnets or on bands as narrow as its holes', whose masses depend strongly on the functional, and whose real carriers often hop as small polarons."}, "notes": ["A carrier's mass is the harmonic mean over directions.", "The distance to the next band is the least at one k-point, among the states within 0.1 eV of the edge.", "A density-of-states mass is that of one band with both spins which would hold as many carriers.", "Spin–orbit coupling on its heavy atoms can change the masses markedly.", "The moments are held in their order, which a real crystal may have lost at 300 K. Another order, even of nearly the same energy, can halve or double a heavy mass.", "Values are capped at 50 mₑ. A heavier mass is only rough, and the interpolation's noise can make it far too light.", "r²SCAN+rVV10 puts europium's filled 4f states too high, so the holes here may be theirs where a real crystal's aren't.", "Coordinates of k are in the reciprocal axes of the conventional cell.", "The remaining notes are on the crystal's structure and ground state.", "r²SCAN can make the volume of a compound of divalent Eu 5% too small.", "r²SCAN puts europium's filled 4f states too high, so the real gap may be much wider than r²SCAN's.", "With spin–orbit coupling a gap in r²SCAN+rVV10 is usually too narrow, so it needn't be nearer the real one than the gap without.", "r²SCAN+rVV10 can choose the wrong magnetic order, or give one to a crystal that really has none."], "caution": "Some of these results are doubtful; see the notes after them.", "values": {"electron_mass_mₑ": 2.1, "electron_masses_by_direction_mₑ": {"at 2° from c": 1.4, "along b": 2.8, "at 2° from the normal to the bc plane": 3.0}, "electron_density_of_states_mass_mₑ": 1.9, "effective_density_of_conduction_states_at_300_K_per_cm3": 6.7e+19, "conduction_bottom_at": "near k = (0.2, 1, 0.18)", "distance_to_the_next_conduction_band_of_its_spin_eV": 0.06, "distance_to_the_conduction_bottom_of_the_other_spin_eV": 0.36, "hole_mass_mₑ": "over 50", "hole_masses_by_direction_mₑ": {"at 2° from c": "over 50", "at 2° from the normal to the bc plane": "over 50", "along b": "over 50"}, "hole_density_of_states_mass_mₑ": 27, "effective_density_of_valence_states_at_300_K_per_cm3": 3.5e+21, "valence_top_at": "zone-boundary point k = (0, 1, 0)", "distance_to_the_next_valence_band_of_its_spin_eV": 0.0, "distance_to_the_valence_top_of_the_other_spin_eV": 2.41}, "structure": {"cell": {"a": 10.282, "b": 16.563, "c": 8.068, "beta": 127.99}, "sites": [["Ba", "4e", 0, 0.1354, 0.25], ["Eu", "4e", 0, 0.5759, 0.25], ["I", "8f", 0.1428, 0.2847, 0.6359], ["I", "8f", 0.2336, 0.0343, 0.7529]], "relaxed_in": "r²SCAN+rVV10", "starting_structure": "a calculated one from the Alexandria database"}, "ground_state": {"method": "r²SCAN+rVV10", "program": "dft", "energy_above_hull_meV_per_atom": 37, "magnetic_order": "ferromagnetic", "kind_of_order_is_decided_in_this_method": false}, "notes_on_the_results": {"notes": ["Holes, whose edge lies at the zone-boundary point k = (0, 1, 0): 110 mₑ at 2° from c, 380 at 2° from the normal to the bc plane and 800 along b, with a harmonic mean of 230. Their density-of-states mass, that of one band with both spins which would hold as many carriers as all their valleys do, is 27.0 mₑ. At the edge's own wavevector, the next band of its spin lies 0.03 eV lower. Among the states within 0.1 eV of the edge, that vertical distance falls to zero. The other spin's edge lies about 2.41 eV lower.", "HSE06 puts the valence top at Γ, so the holes' masses may differ from these.", "The gap of these bands, 1.59 eV, is well under HSE06's, 3.69, so their edges may be other states than the real ones, or have other shapes.", "The remaining notes are on the crystal's structure and ground state.", "Another structure of this formula, one built by analogy in space group C2/c too but with its atoms arranged differently, lies 10 meV per atom below the crystal.", "The magnetic order is undecided, since the lowest states are too close to rank with confidence.", "The gap depends on the order: in r²SCAN+rVV10 and on the same k-points, another state, with opposed spins and no net moment, has a gap that is 0.06 eV wider."]}, "run_times": {"this_property": ["r²SCAN+rVV10 single point with band energies, 7 runs (12 atoms, 96 k-points, spin-polarised): from 26 s (bands at 1 k-point) to 2.6 min (bands at 267 k-points) on 16 vCPUs, summing to 11 min.", "BoltzTraP2, band interpolation and Boltzmann transport (12 atoms, 20 bands, 583 irreducible k-points): 19 s on 4 vCPUs (AMD EPYC).", "Together these used 2.9 vCPU-hours."]}}